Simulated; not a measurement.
{"formula": "PrBO3", "space_group": "Pnma", "property": "point defect", "of": {"defect": "Mg on Pr's site"}, "method": {"name": "HSE06 supercell at one k-point, with the atoms held where r²SCAN left them after a search in PBEsol, and corrected for its size", "program": "VASP 6.6.1, with our DFT code for the band gap and the permittivities, and pydefect 0.10.1 for the correction"}, "notes": ["Charges from +1 to −1 were calculated, in a supercell of 80 atoms whose images lie 10.1 Å apart. There, at one mean-value k-point, away from Γ, VASP relaxed ten defect structures with PBEsol, and then, with r²SCAN, the best at each charge that the defect held. A relaxation stops, often at its first step in the second functional, once it is predicted to gain under 4 meV more in the first or 8 meV in the second, and that gain is counted. One that runs out of steps may have up to 50 meV left. The size correction (after Kumagai and Oba) uses a static permittivity of 11.2 to 14.6 by axis.", "A real Pr ion may take a hole itself, and turn tetravalent, so a state or level that has holes on other atoms may not be real.", "This Mg has no valence electron left to give once the defect's charge is −1, so at +1 the further holes are on the host's atoms. Only the nearest neighbours are listed, so longer bonds may be left out.", "The remaining notes are on the crystal's structure and ground state.", "Pr is calculated as trivalent, with its 4f electrons held in the core, so their moment and levels are left out. Its PAW file is pslibrary's, regenerated with an added f projector that was set by agreement with VASP.", "Pr's filled 4f level can really lie above the anions' bands, and narrow the gap greatly.", "The gap in r²SCAN is usually too narrow, unless a real 4f level lies inside it."], "caution": "Some of these results are doubtful; see the notes after them.", "values": {"host_band_gap_eV": 6.34, "stable_charges": [1, -1], "transition_levels": [{"charges": "+1/-1", "above_valence_band_eV": 0.99, "below_conduction_band_eV": 5.35}]}, "structure": {"cell": {"a": 5.799, "b": 5.074, "c": 8.178}, "sites": [["Pr", "4c", 0.2428, 0.25, 0.0846], ["B", "4c", 0.0837, 0.25, 0.7384], ["O", "4c", 0.0992, 0.25, 0.5717], ["O", "8d", 0.0878, 0.0167, 0.8234]], "relaxed_in": "r²SCAN", "starting_structure": "a calculated one from the Materials Project"}, "ground_state": {"method": "r²SCAN", "program": "our DFT code", "energy_above_hull_meV_per_atom": 0, "magnetic_order_without_4f_moments": "none"}, "notes_on_the_results": {"notes": ["VASP then ran HSE06 on three of the defect's structures and on the perfect cell, with the atoms held. Those are the states that were stable in r²SCAN or might become so, and the hybrid hasn't tested any other charge. The valence-band top is the perfect cell's highest level, moved by r²SCAN's step from its k-point to the true top, and the gap of 6.3 eV is HSE06's by our DFT code. The 4f electrons of Pr are held in the core, so any band edge, level or trapping that they would bring is left out.", "As the Fermi level rises through the gap, the defect's charge goes from +1 to −1. (+1/−1) lies 0.99 eV above the valence-band top and 5.35 eV below the conduction-band bottom. It takes more than one electron at once (negative U), and there the charge 0 lies 0.30 eV higher.", "Counting from the valence-band top, the study from r²SCAN's energies, in the same gap, has (+1/0) at 0.79 eV; (0/−1) at 0.96 eV.", "At a charge of −1, it has 5 O at 2.07 to 2.32 Å and 1 B at 2.53 Å, where Pr had 9 O at 2.43 to 2.70 Å (of which 4 O are now 3.11 to 3.56 Å away), and lies 0.8 Å off the site. At a charge of +1, it has 6 O at 2.00 to 2.71 Å, where Pr had 9 O at 2.43 to 2.70 Å (of which 3 O are now 2.93 to 3.50 Å away), and lies 0.8 Å off the site, and 2 O atoms have moved 0.9 to 1.1 Å towards the defect's site, and two O have formed a bond of 1.51 Å.", "At a charge of 0, HSE06 leaves a force of 1.1 eV/Å, net of any in the perfect cell, on an atom of a localised state that misses being stable by 0.30 eV, so that state might gain up to some tenths of an eV by relaxing.", "HSE06 often makes so wide a gap too narrow, by a few tenths of an eV or, in the widest, by over 2 eV, so levels may lie further from one edge or both than is given, and one just inside the true gap may be missed.", "The remaining notes are on the crystal's structure and ground state.", "Only estimates put some other structures of this formula higher, so one may still be lower. They rest on stored DFT results in VASP's r²SCAN, shifted by a fit to the scale of our DFT code's r²SCAN. Only the shift depends on structures that a learned potential relaxed."], "on_the_method": {"known_error": "Only two deep acceptors' levels were checked, which were 0.06 and 0.13 eV deeper than measured."}}, "run_times": {"this_property": ["Our DFT code, r²SCAN single point (20 atoms, 36 k-points): 9 s on 4 vCPUs (AMD EPYC).", "Our DFT code, HSE06 single point with band energies (20 atoms, 24 k-points, bands at 1 k-point): 40 s on 16 vCPUs (AMD EPYC).", "Our DFT code, r²SCAN single point with band energies (20 atoms, 90 k-points, bands at 4 k-points): 12 s on 4 vCPUs (AMD EPYC).", "Our DFT code, r²SCAN DFPT Γ-point phonons, permittivity and Born charges with their ground state (20 atoms, 36 k-points, 144-point k-mesh for the field's response in a reduced basis): 3.3 min on 16 vCPUs (AMD EPYC).", "pydefect, finite-size charge corrections, 11 runs: 2 to 4 s each on 4 vCPUs, summing to 26 s.", "Its runs, timed or not, include those on the perfect crystal, and the semilocal search for the defect's structures."]}}